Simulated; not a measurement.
{"material": "amorphous Ge₃₆S₆₄", "family": "selector and phase-change alloys", "design": {"base": "S", "second": "Ge", "second_percent": 36, "third": null, "third_percent": 0, "fourth": null, "fourth_percent": 0}, "nominal_atomic_percent": {"Ge": 36.0, "S": 64.0}, "method": "One cell of this glass, which learned potentials quenched from the melt and DFT then relaxed. One cell's values scatter about the glass's. The melts were cooled under a load, which was chosen to bring six trial glasses near their measured densities. So fast a quench leaves more disorder than a real glass has, and the composition may really crystallise or unmix. VASP then calculated the cells in r²SCAN+rVV10 at one k-point, without spin. A cell counts as relaxed if no force is over 0.15 eV/Å. A learned potential proposes how the ions follow a strain or a field, and directions in which it slides are pinned. That can leave one cell's modulus a fifth too high. The moduli are Voigt's averages, an upper bound. Neighbours are counted within 0.4 Å of the sum of their covalent radii but not across four-membered rings, and their means are over the atoms. The mean bond length averages each kind of bond's median. The formation energy is from the elements' crystals and molecules, whose runs had their own cutoff and k-meshes, with no correction. The electrons' responses are plain r²SCAN's. The spectrum is of independent electrons on a finer mesh, with the empty bands raised by HSE06's shift. Tauc's line is fitted where α is 100,000 to 400,000 per cm. The index is at 1550 nm, from that spectrum alone. The index leaves out the defects' absorption, below the Tauc gap or under 0.25 eV in r²SCAN. A nearly gapless cell's index can be a fifth from the others'.", "check_against_measurements": {"summary": "Against measurements on chalcogenide films and glasses, this method's mean error, and its root-mean-square error in a change, were: density 3% low and 4% (32 cases, and 1 with no value); Young's modulus 14% low and 20% (32 cases); index 7% high and 11% (18 cases); dielectric constant κ 4% high and 24% (8 cases, and 2 with no value); Tauc gap 22% low and 29% (27 cases). Over amorphous materials of all sorts, they were 1% high and 2% for 50 bond lengths, and 1% high and 13% for 53 coordination numbers. Between like materials the Tauc gap did no better than predicting no change. There were too few cases to judge dielectric constant κ. No formation energy or thermal conductivity was compared.", "properties": {"density": {"bar": "met", "least_change_taken_as_resolved": "10%"}, "Young's modulus": {"bar": "missed, with an error in a change of 20%, against a bar of 13% and 44% for predicting no change", "least_change_taken_as_resolved": "22%"}, "refractive index": {"bar": "missed, with an error in a change of 11%, against a bar of 3.5% and 22% for predicting no change", "least_change_taken_as_resolved": "13%"}, "mean bond length": {"bar": "missed, with an error in a change of 2.7% among films, against a bar of 2% and 22% for predicting no change", "least_change_taken_as_resolved": "4%"}, "mean coordination number": {"bar": "missed, with an error in a change of 13% (15% among films), against a bar of 10% and 69% for predicting no change", "least_change_taken_as_resolved": "17%"}}, "failed": {"Tauc gap, between like materials": "an error in a change of 29%, against a bar of 9% and 24% for predicting no change"}}, "atoms_in_the_cell": {"Ge": 36, "S": 64}, "density_g_per_cm3": 2.936, "youngs_modulus_gpa": 23.361, "mean_coordination": 2.7, "mean_bond_length_angstrom": 2.245, "formation_energy_ev_per_atom": -0.285, "static_dielectric_constant": 7.797, "refractive_index": 2.21, "tauc_gap_ev": 2.327, "bulk_modulus_gpa": 16.678, "shear_modulus_gpa": 9.222, "electronic_dielectric_constant": 4.981, "hse06_gap_between_levels_at_gamma_ev": 1.657, "failures": [], "structure_from_the_learned_potential": {"cubic_cell_side_angstrom": 13.726, "positions_angstrom": {"Ge": [[6.044, 8.006, 11.219], [4.126, 1.905, 12.407], [1.42, 4.862, 2.236], [12.396, 0.301, 4.398], [10.683, 7.669, 1.252], [7.186, 4.152, 8.205], [3.706, 10.245, 4.691], [9.854, 1.376, 12.344], [13.225, 5.505, 8.725], [10.102, 5.592, 6.931], [10.43, 3.187, 9.725], [12.657, 13.668, 10.573], [4.822, 5.166, 2.737], [9.168, 12.687, 4.486], [2.081, 5.769, 4.506], [1.862, 12.786, 3.511], [2.19, 11.842, 9.653], [0.387, 8.252, 1.114], [1.34, 2.722, 10.521], [4.488, 2.09, 9.041], [7.33, 5.293, 4.853], [4.301, 12.935, 0.8], [7.463, 7.126, 1.891], [4.051, 10.561, 11.905], [11.744, 8.345, 7.707], [10.154, 0.925, 1.864], [7.052, 1.241, 0.431], [7.195, 0.673, 7.036], [6.773, 11.14, 6.496], [12.852, 11.061, 9.377], [8.418, 8.462, 12.744], [4.78, 8.964, 8.322], [0.346, 5.309, 13.67], [1.401, 2.324, 4.466], [1.464, 7.224, 6.494], [12.877, 10.067, 3.161]], "S": [[6.071, 5.305, 6.692], [3.367, 3.77, 1.907], [9.498, 12.579, 2.274], [3.025, 0.905, 3.88], [7.614, 9.156, 1.001], [5.907, 2.916, 13.233], [8.934, 5.403, 8.913], [7.453, 6.53, 12.074], [4.766, 11.87, 6.062], [13.228, 13.133, 8.525], [12.386, 11.685, 11.496], [2.823, 3.671, 11.882], [7.354, 7.4, 4.107], [0.448, 1.068, 11.736], [0.005, 1.257, 5.871], [9.476, 3.481, 11.807], [7.678, 12.514, 8.059], [1.605, 6.057, 8.395], [10.763, 8.882, 3.047], [4.547, 10.821, 9.62], [5.069, 1.396, 7.01], [11.03, 1.883, 3.633], [8.578, 2.443, 1.486], [11.014, 10.298, 8.406], [9.345, 4.429, 5.212], [9.988, 7.737, 6.487], [2.896, 0.774, 0.11], [4.102, 6.666, 4.206], [2.482, 3.844, 5.645], [8.432, 2.288, 8.011], [8.105, 0.023, 12.606], [6.762, 9.086, 7.353], [3.101, 8.872, 6.808], [0.92, 9.896, 9.113], [1.704, 11.407, 5.198], [11.49, 0.951, 0.069], [1.096, 8.511, 3.157], [9.257, 5.939, 1.338], [2.054, 11.334, 12.009], [10.537, 0.658, 10.302], [13.134, 10.148, 0.794], [4.645, 0.583, 10.661], [6.373, 3.798, 3.56], [4.396, 8.504, 12.617], [1.404, 7.3, 13.151], [5.671, 6.194, 0.992], [5.623, 3.899, 9.768], [12.152, 4.65, 6.958], [3.046, 11.556, 2.004], [8.208, 10.721, 4.841], [13.305, 8.34, 6.107], [2.277, 2.345, 8.565], [11.131, 12.601, 5.568], [5.518, 11.838, 13.02], [13.242, 4.054, 10.432], [12.031, 7.159, 9.574], [7.747, 0.668, 4.88], [0.151, 3.132, 2.838], [12.593, 6.493, 1.503], [13.546, 13.221, 2.642], [5.96, 0.102, 1.989], [7.542, 9.693, 11.085], [4.955, 7.113, 9.481], [10.608, 8.517, 12.88]]}}, "structure_relaxed_by_dft": {"cubic_cell_side_angstrom": 13.82, "positions_angstrom": {"Ge": [[6.055, 8.051, 11.301], [4.172, 1.915, 12.493], [1.404, 4.925, 2.228], [12.47, 0.3, 4.421], [10.715, 7.695, 1.3], [7.305, 4.153, 8.236], [3.756, 10.342, 4.73], [9.932, 1.388, 12.442], [13.34, 5.489, 8.736], [10.194, 5.626, 6.964], [10.52, 3.232, 9.842], [12.792, 13.768, 10.636], [4.835, 5.206, 2.785], [9.229, 12.775, 4.53], [2.05, 5.815, 4.524], [1.866, 12.888, 3.539], [2.226, 11.946, 9.66], [0.338, 8.33, 1.139], [1.417, 2.715, 10.564], [4.597, 2.12, 9.121], [7.381, 5.325, 4.881], [4.324, 13.014, 0.787], [7.474, 7.182, 1.936], [4.063, 10.645, 11.95], [11.866, 8.366, 7.756], [10.213, 0.927, 1.892], [7.1, 1.229, 0.44], [7.286, 0.694, 7.072], [6.83, 11.243, 6.555], [12.972, 11.125, 9.426], [8.429, 8.484, 12.864], [4.803, 9.054, 8.382], [0.231, 5.394, 13.776], [1.356, 2.356, 4.471], [1.505, 7.258, 6.542], [12.924, 10.148, 3.191]], "S": [[6.133, 5.271, 6.736], [3.377, 3.827, 1.916], [9.579, 12.663, 2.312], [2.999, 0.942, 3.885], [7.621, 9.211, 1.023], [5.951, 2.917, 13.359], [9.019, 5.456, 8.951], [7.44, 6.558, 12.18], [4.816, 11.97, 6.118], [13.34, 13.21, 8.574], [12.514, 11.777, 11.552], [2.884, 3.684, 11.946], [7.369, 7.446, 4.164], [0.515, 1.056, 11.787], [13.803, 1.267, 5.893], [9.51, 3.492, 11.899], [7.761, 12.627, 8.104], [1.62, 6.13, 8.478], [10.783, 8.943, 3.073], [4.602, 10.928, 9.682], [5.16, 1.423, 7.08], [11.094, 1.887, 3.664], [8.614, 2.435, 1.523], [11.125, 10.313, 8.497], [9.411, 4.478, 5.234], [10.096, 7.778, 6.524], [2.931, 0.775, 0.097], [4.131, 6.648, 4.321], [2.362, 3.875, 5.715], [8.569, 2.304, 7.999], [8.18, 0.026, 12.707], [6.811, 9.201, 7.458], [3.147, 8.946, 6.851], [0.944, 9.962, 9.133], [1.745, 11.523, 5.247], [11.56, 0.977, 0.094], [1.151, 8.621, 3.148], [9.254, 5.974, 1.373], [2.079, 11.465, 12.038], [10.671, 0.707, 10.394], [13.172, 10.23, 0.813], [4.697, 0.591, 10.743], [6.434, 3.841, 3.55], [4.359, 8.569, 12.654], [1.275, 7.374, 13.206], [5.646, 6.297, 1.053], [5.781, 3.898, 9.85], [12.246, 4.664, 6.958], [3.039, 11.661, 2.01], [8.298, 10.794, 4.922], [13.408, 8.333, 6.134], [2.389, 2.367, 8.609], [11.19, 12.724, 5.626], [5.538, 11.902, 13.102], [13.372, 3.991, 10.418], [12.122, 7.131, 9.607], [7.779, 0.654, 4.895], [0.128, 3.177, 2.832], [12.645, 6.558, 1.594], [13.625, 13.3, 2.674], [6.007, 0.058, 1.982], [7.564, 9.727, 11.19], [5.009, 7.182, 9.516], [10.625, 8.517, 12.996]]}}, "run_times": ["melt and quench on a learned NEP in LAMMPS, and an anneal on PET-MAD-S 1.6, 6 runs (100 atoms): 823 to 1,492 s each on 4 vCPUs (AMD EPYC).", "r²SCAN+rVV10 relaxation in VASP, 6 runs (100 atoms): 269 to 1,756 s each on 16 vCPUs (AMD EPYC).", "r²SCAN response to a field in VASP, 4 runs (100 atoms): 1,073 to 2,188 s each on 16 vCPUs (AMD EPYC).", "r²SCAN+rVV10 force constants in VASP, 4 runs (100 atoms): 443 to 595 s each on 16 vCPUs (AMD EPYC).", "r²SCAN+rVV10 elastic constants in VASP, 6 runs (100 atoms): 751 to 1,053 s each on 16 vCPUs (AMD EPYC).", "HSE06 levels in VASP, 4 runs (100 atoms): 135 to 181 s each on 16 vCPUs (AMD EPYC, Intel Xeon).", "r²SCAN optical spectrum in VASP, 4 runs (100 atoms): 428 to 821 s each on 16 vCPUs (AMD EPYC, Intel Xeon)."]}